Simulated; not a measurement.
{"formula": "SrMg5Br12", "space_group": "C2/m", "property": "effective masses", "method": {"name": "r²SCAN+rVV10 without spin–orbit coupling or phonons, as the bare bands' conductivity masses, averaged over each edge's carriers at 300 K", "program": "The DFT code and BoltzTraP2 26.3.1", "known_error": "In our tests against HSE06 with spin–orbit coupling, r²SCAN's mean masses were 8% off for the electrons of 12 semiconductors and 13% off for the holes of nine, which were mostly too light."}, "notes": ["The layers lie in the ab plane.", "A carrier's mass is the harmonic mean over directions.", "The distance to the next band is the least at one k-point, among the states within 0.1 eV of the edge.", "The calculated cell is nearly 3 copies of a smaller one. That folds the bands, so the next band can be the same one, brought from another wavevector.", "The remaining notes are on the crystal's structure and ground state.", "The gap of a halide in r²SCAN+rVV10 is typically 25 to 35% too narrow, by our tests."], "values": {"electron_mass_mₑ": 0.32, "electron_masses_by_direction_mₑ": {"along a": 0.29, "along b": 0.29, "normal to the ab plane": 0.38}, "electron_mass_within_layers_mₑ": 0.29, "electron_density_of_states_mass_mₑ": 0.31, "effective_density_of_conduction_states_at_300_K_per_cm3": 4.4e+18, "distance_to_the_next_conduction_band_eV": 0.97, "hole_mass_mₑ": 1.3, "hole_masses_by_direction_mₑ": {"normal to the ab plane": 0.54, "along a": 3.9, "along b": 4.0}, "hole_mass_within_layers_mₑ": 4.0, "hole_density_of_states_mass_mₑ": 2.1, "effective_density_of_valence_states_at_300_K_per_cm3": 7.4e+19, "distance_to_the_next_valence_band_eV": 0.12}, "structure": {"cell": {"a": 6.826, "b": 11.823, "c": 12.738, "beta": 100.3}, "sites": [["Sr", "2a", 0, 0, 0], ["Mg", "2d", 0, 0.5, 0.5], ["Mg", "4g", 0, 0.3333, 0], ["Mg", "4h", 0, 0.1666, 0.5], ["Br", "4i", 0.1267, 0, 0.3823], ["Br", "4i", 0.3282, 0, 0.8743], ["Br", "8j", 0.1284, 0.3337, 0.3843], ["Br", "8j", 0.2271, 0.1851, 0.1258]], "relaxed_in": "r²SCAN+rVV10", "starting_structure": "a calculated one from the Alexandria database"}, "ground_state": {"method": "r²SCAN+rVV10", "program": "dft", "energy_above_hull_meV_per_atom": 33, "magnetic_order": "none"}, "run_times": {"this_property": ["r²SCAN+rVV10 single point with band energies, 6 runs (18 atoms, 24 k-points): from 10 s (bands at 267 k-points) to 46 s (bands at 320 k-points) on 16 vCPUs, summing to 2.7 min.", "BoltzTraP2, band interpolation and Boltzmann transport (18 atoms, 6 bands, 605 irreducible k-points): 15 s on 4 vCPUs (Intel Xeon).", "Together these used 44 vCPU-minutes."]}}